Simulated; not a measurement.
{"formula": "YbBi2O4Br", "space_group": "P4/mmm", "property": "Bader charges", "method": {"name": "r²SCAN, with Bader's analysis of the density", "program": "our DFT code", "known_error": "In our tests on over 100 crystals, our DFT code's and VASP's mean charges of an element differed by 0.01 e in the median, and by about 0.3 e at most, in perchlorates, where our DFT code's match a calculation with all the electrons."}, "notes": ["A Bader charge is not an oxidation state: in a salt it's usually smaller, and in an alloy it also counts how the atoms share the space.", "Our own script averages the atoms' charges, and gives any maximum of the density on a bond between two like atoms of a non-metal or metalloid to those atoms.", "The values leave out spin–orbit coupling.", "The remaining notes are on the crystal's structure and ground state.", "r²SCAN binds trivalent Yb too weakly, by about 0.6 eV for each Yb atom beyond its usual error, and divalent YbCl₂ by 0.4, in our tests against measurement. It also puts Yb's filled 4f levels too high, which narrows the gap of a compound of divalent Yb or closes it.", "Beside the open 4f shell of trivalent Ce, Eu or Yb, the gap in r²SCAN usually opens at the 4f levels, and was 4 to 8 times too narrow in our tests on five oxides.", "r²SCAN can choose the wrong magnetic order, or give one to a crystal that really has none."], "structure": {"cell": {"a": 3.853, "c": 9.241}, "sites": [["Yb", "1a", 0, 0, 0], ["Bi", "2h", 0.5, 0.5, 0.2667], ["O", "4i", 0, 0.5, 0.1462], ["Br", "1b", 0, 0, 0.5]], "relaxed_in": "r²SCAN", "starting_structure": "a measured one from the Crystallography Open Database"}, "values": {"mean_charges_e": {"Yb": 2.2, "Bi": 1.86, "O": -1.3, "Br": -0.72}, "mean_basin_volumes_Å3": {"Yb": 12.0, "Bi": 20.1, "O": 13.1, "Br": 32.5}}, "ground_state": {"method": "r²SCAN", "program": "our DFT code", "energy_above_hull_meV_per_atom": 0, "magnetic_order": "antiferromagnetic"}, "run_times": {"this_property": ["Our DFT code, r²SCAN single point with Bader charges (16 atoms, 144 k-points, spin-polarised): 20 s on 16 vCPUs (AMD EPYC)."]}}